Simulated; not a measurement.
{"formula": "NaAg2SbS4", "space_group": "I-42m", "property": "spin–orbit splittings at the band edges", "method": {"name": "r²SCAN with spin–orbit coupling", "program": "dft", "known_error": "In our tests on 11 semiconductors with no atom heavier than tellurium, r²SCAN's split-off energies were typically 5% under the measured ones (in Carrier and Wei, arXiv:cond-mat/0403409), while its gaps are usually too narrow, and its spin splittings have had only one test against measurement (Sakano et al., arXiv:1205.3005)."}, "notes": ["The bands, and so the gap, were made self-consistent with spin–orbit coupling, with no atom moved.", "Coordinates of k are in the reciprocal axes of the conventional cell.", "The remaining notes are on the crystal's structure and ground state.", "r²SCAN+rVV10 puts Cu's and Ag's filled d levels too high, so such a compound's gap is typically 0.6 to 1.1 eV too narrow, and can close."], "structure": {"cell": {"a": 6.232, "c": 10.216}, "sites": [["Na", "2a", 0, 0, 0], ["Ag", "4d", 0, 0.5, 0.25], ["Sb", "2b", 0, 0, 0.5], ["S", "8i", 0.2209, 0.2209, 0.3701]], "relaxed_in": "r²SCAN+rVV10", "starting_structure": "a calculated one from the Alexandria database"}, "values": {"r²SCAN_gap_without_the_coupling_eV": 1.11, "r²SCAN_gap_with_the_coupling_eV": 1.1, "valence_top_at": "near k = (0.49, 0.49, 0)", "conduction_bottom_at": "Γ", "valence_spin_splitting_meV": 6, "valence_spin_splitting_coefficient_α_eV_Å": 0.19, "conduction_spin_splitting_meV": 0, "conduction_spin_splitting_coefficient_α_eV_Å": "under 0.05"}, "ground_state": {"method": "r²SCAN+rVV10", "program": "dft", "energy_above_hull_meV_per_atom": 46, "magnetic_order": "none"}, "notes_on_the_results": {"notes": ["Without the coupling, neither edge is a threefold level that lies clear of the other bands, so no split-off energy is given.", "Spins at the valence edge: the band's two branches lie 5.6 meV apart. The edge lies 0.015 Å⁻¹ from the zone-boundary point k = (0.5, 0.5, 0), where time reversal makes them meet, and 1.8 meV higher than the band there. Near that point they part by 2αk, with a linear coefficient α of 0.19 eV Å along [1 1 0] and next to nothing across it. The spins keep mostly to one axis, along [1 −1 0]. Their component along it makes up 100% of their squared length, with each direction of k weighted by its splitting squared. The points that are equivalent to it, or nearly, have other axes, and over them all the share is 50%. Rashba's pattern makes up 45% of the spins' squared length, with the same weights.", "Spins at the conduction edge: the band's two branches lie within 1 meV of each other. Near Γ they have no splitting that is linear in k, or one with a coefficient under 0.05 eV Å. The fit gives about 0.017, which is too small to be resolved here."]}, "run_times": {"this_property": ["r²SCAN single point, 2 runs (8 atoms): 8 s (75 k-points) and 13 s (200 k-points) on 4 vCPUs (Intel Xeon).", "r²SCAN single point with band energies, 2 runs (8 atoms, 75 k-points): 12 s (bands at 14 k-points) and 31 s (bands at 50 k-points) on 4 vCPUs (Intel Xeon).", "r²SCAN+SOC single point with band energies (8 atoms, 75 k-points, with a search for the band edges over many further k-points): 24 s on 16 vCPUs (Intel Xeon).", "Together these used 11 vCPU-minutes."]}}